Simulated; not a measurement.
{"formula": "RbBaFe2Cl8", "space_group": "C2/m", "property": "band gap", "method": {"name": "HSE06, without phonons or spin–orbit coupling", "program": "dft", "known_error": "In our tests HSE06 and r²SCAN disagreed on which magnets are half-metals, as on Co₂MnSi and Co₂FeSi, and we have no test of one spin's gap against measurement."}, "notes": ["HSE06 exaggerates a metal's splitting of the spins, and can make a half-metal of one that really has no such gap, or no moments.", "The calculation keeps the crystal's symmetry, so it could miss a gap that needs orbitals or charges to order, or atoms to pair.", "The remaining notes are on the crystal's structure and ground state.", "r²SCAN+U+rVV10 can choose the wrong magnetic order, or give one to a crystal that really has none."], "caution": "The crystal's structure or ground state is in some doubt; see the notes after the results.", "values": {"band_gap_eV": 0.0, "gap_of_one_spin_eV": 5.88, "sizes_of_the_largest_moments_within_atomic_spheres_μB": {"Fe": 3.75, "Cl": 0.11}}, "structure": {"cell": {"a": 9.822, "b": 7.043, "c": 10.502, "beta": 93.11}, "sites": [["Rb", "2a", 0, 0, 0], ["Ba", "2c", 0, 0, 0.5], ["Fe", "4i", 0.4272, 0, 0.7489], ["Cl", "4i", 0.3174, 0, 0.5503], ["Cl", "4i", 0.3259, 0, 0.9325], ["Cl", "8j", 0.0666, 0.2447, 0.7414]], "relaxed_in": "r²SCAN+U+rVV10 (U = 2.5 eV on Fe)", "starting_structure": "a calculated one from the Alexandria database"}, "ground_state": {"method": "r²SCAN+U+rVV10", "program": "dft", "energy_above_hull_meV_per_atom": 105, "band_gap_eV": 0.0, "magnetic_order": "ferromagnetic", "kind_of_order_is_decided_in_this_method": false}, "notes_on_the_results": {"notes": ["It is a half-metal in HSE06: the majority spin has a gap of 5.88 eV, with the Fermi level about 2.2 eV above the gap's lower edge.", "In r²SCAN+U+rVV10 it is a half-metal too.", "The remaining notes are on the crystal's structure and ground state.", "The crystal's relaxation moved far from the starting structure.", "The magnetic order is undecided, since the lowest states are too close to rank with confidence.", "The ground state's Fermi level lies about 0.1 eV above a gap of about 1.4 eV, with 1 electron between them for every 12 atoms, and less than 0.1 eV below a gap of about 1.5 eV, with 1 hole between them for every 12 atoms.", "The crystal comes out as a metal with its U, which suits insulators: a U favours moments, and an order of charges or orbitals that would open a gap can be missed."]}, "run_times": {"this_property": ["HSE06 single point with band energies (12 atoms, 48 k-points, bands at 10 k-points, spin-polarised): 48 s on 16 vCPUs (AMD EPYC).", "HSE06 single point with band energies (12 atoms, 48 k-points, bands at 10 k-points, spin-polarised): 91 s on 32 vCPUs (Intel Xeon).", "PBEsol+U single point, 2 runs (12 atoms, 9 k-points, spin-polarised): 8 to 10 s each on 4 vCPUs (Intel Xeon).", "PBEsol+U search for the lowest filling of the orbitals (12 atoms, 9 k-points, spin-polarised, light settings): 1.8 min on 4 vCPUs (Intel Xeon).", "Together these used 70 vCPU-minutes."]}}